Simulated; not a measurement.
{"material": "amorphous Si₈₉P₁₁ oxide", "nominal_atomic_percent": {"O": 67.27, "P": 3.6, "Si": 29.13}, "how_its_cells_were_made": "The learned potential PET-MAD-S 1.6 cooled 6 melts of about 100 atoms (starting temperature 4300 to 4400 K) at 95 to 98 K/ps, with its pressure corrected to DFT's, to 45% of their starting temperature, and then to 300 K in a few ps. VASP, in r²SCAN+rVV10 without spin, then relaxed each glass's atoms and volume at 0 K. Springs kept the hot anions from pairing. So fast a quench leaves more disorder than a real glass has, and the composition may really crystallise or unmix.", "cell": "Number 1 of 6. One cell's values scatter about the glass's.", "atoms_in_the_cell": {"O": 68, "P": 4, "Si": 29}, "structure": {"method": "A learned potential's quench, last relaxed in r²SCAN+rVV10 by our DFT code.", "cubic_cell_side_angstrom": 11.11, "positions_angstrom": {"O": [[8.55, 11.06, 6.71], [5.12, 1.44, 0.59], [5.87, 5.88, 4.45], [10.2, 5.86, 1.57], [0.36, 3.51, 0.17], [3.94, 1.14, 2.89], [0.46, 4.14, 2.57], [7.59, 1.81, 5.29], [10.5, 9.54, 4.79], [8.05, 4.08, 4.28], [2.4, 2.48, 1.37], [3.99, 4.74, 5.97], [1.48, 5.67, 4.3], [2.32, 2.33, 9.92], [4.51, 3.76, 10.55], [6.9, 3.42, 0.66], [9.34, 4.66, 10.88], [1.93, 9.32, 4.77], [8.65, 8.83, 7.96], [4.49, 11.01, 9.13], [7.65, 6.21, 2.44], [9.76, 7.62, 3.28], [0.05, 1.95, 7.36], [2.65, 3.59, 3.65], [0.28, 4.35, 6.24], [2.49, 5.55, 2.03], [9.3, 0.14, 9.18], [1.33, 9.41, 1.02], [1.96, 6.19, 6.83], [7.88, 4.35, 8.93], [9.95, 10.16, 1.26], [10.82, 6.99, 5.65], [9.35, 3.22, 1.84], [5.69, 3.22, 4.58], [6.43, 4.52, 6.72], [0.68, 10.99, 2.95], [7.2, 2.11, 2.9], [8.98, 3.66, 6.74], [0.67, 0.83, 0.41], [4.03, 7.71, 5.52], [5.05, 6.41, 2.01], [0.93, 0.49, 5.47], [5.98, 0.57, 7.0], [10.92, 10.33, 7.48], [6.34, 8.25, 3.41], [3.79, 9.19, 7.52], [5.97, 10.63, 2.29], [3.02, 4.37, 8.43], [4.34, 6.59, 7.83], [6.26, 8.15, 6.99], [4.41, 9.88, 4.18], [7.99, 10.06, 10.82], [3.24, 7.69, 0.53], [6.87, 10.46, 4.79], [8.16, 1.11, 0.73], [8.43, 8.09, 5.47], [3.74, 10.32, 0.94], [6.8, 1.01, 9.48], [4.68, 3.55, 2.04], [8.64, 8.05, 0.96], [4.65, 2.33, 8.42], [10.41, 4.04, 8.74], [2.16, 0.19, 7.83], [8.98, 2.34, 9.92], [3.12, 7.82, 3.1], [2.54, 9.49, 9.82], [8.24, 6.3, 7.29], [10.2, 8.83, 10.23]], "P": [[1.72, 4.73, 3.11], [7.22, 2.88, 4.25], [9.24, 9.25, 0.14], [9.15, 3.79, 9.66]], "Si": [[5.95, 9.79, 3.67], [6.25, 6.67, 3.08], [9.06, 6.89, 2.03], [1.39, 2.27, 0.15], [9.89, 8.05, 4.81], [0.38, 10.66, 1.39], [10.52, 3.42, 7.22], [3.36, 8.69, 4.43], [7.97, 2.5, 1.48], [3.18, 10.26, 8.56], [4.65, 7.95, 7.0], [3.61, 3.16, 9.33], [7.22, 0.38, 5.97], [3.51, 6.87, 1.89], [3.33, 5.45, 7.28], [0.79, 5.82, 5.8], [9.36, 10.29, 7.91], [0.73, 10.37, 4.45], [5.5, 4.64, 5.41], [7.9, 4.73, 7.33], [5.53, 0.96, 8.51], [8.18, 0.63, 10.27], [4.69, 0.3, 1.67], [2.74, 9.23, 0.28], [7.87, 7.84, 6.96], [3.44, 2.64, 2.55], [0.74, 0.48, 7.08], [5.34, 3.07, 0.63], [10.37, 4.29, 1.15]]}}, "density": {"method": "The volume that VASP's r²SCAN+rVV10 gave after the learned potential's quench.", "known_error": "It was 4% from the measured density (root mean square) in 45 oxide glasses and dense films.", "g_per_cm3": 2.45}, "thermal_conductivity": {"method": "Calculated by the harmonic theory of Allen and Feldman, in r²SCAN+rVV10 without spin, by our plane-wave PAW DFT code. That relaxed the cell's atoms again at its volume, to 0.003 eV/Å, and found its force constants by perturbation theory, at 500 eV and Γ. They were interpolated to 4×4×4 wavevectors, with the long-ranged forces of the Born charges. A mode's diffusivity sums its couplings to the others by the heat flux, and we gave that sum's delta function a Gaussian's standard deviation of 1.5 meV, which is four spacings of the lower half of the modes. The modes have Bose–Einstein statistics, and the structure is frozen at every temperature. Anharmonicity, the long free paths of sound waves, any electrons' heat and a film's interfaces are left out.", "known_error": "It usually reads low, and it failed its check on films. For about 55 bulk oxide glasses at room temperature, it gave a median 0.8 of the measured value, and 0.65 to 1.1 for eight in ten. About a quarter of those were measured as diffusivities, which we multiplied by our own heat capacities. For 19 oxide and nitride films the median was 0.8 too, but that range was 0.5 to 1.6, and it predicted the changes between one laboratory's films no better than assuming none. In–Zn and In–Ga–Zn oxides read 0.45 to 0.75, and no oxide of Hf or Zr could be checked. Other temperatures are nearly unchecked, and the cold values can be much lower still, as Si₃N₄'s was at 100 K.", "at_300_k_w_per_m_k": 1.01, "along_x_y_and_z_at_300_k_w_per_m_k": [1.0, 1.05, 0.989], "by_temperature_w_per_m_k": {"100 K": 0.481, "150 K": 0.686, "200 K": 0.83, "250 K": 0.935, "300 K": 1.01, "400 K": 1.12, "500 K": 1.19, "600 K": 1.24}}, "dielectric_response": {"method": "Perturbation theory in r²SCAN+rVV10 by our DFT code, on a shifted 2×2×2 mesh, with the ions' part from the harmonic modes at Γ. One soft mode can dominate that part in a cell.", "known_error": "These weren't themselves checked against measurements. In 356 oxide cells both constants were a median 2% above those of a method in VASP, whose static constant erred by about 25% against measured oxides. That one was 1.6 to 1.8 times too high for five of nine films with much La or Zr, and only 0.4 to 0.6 of the four highest measured constants, those of Nb₂O₅, SrTa₂O₆, LaLuO₃ and a bismuth borate.", "electronic_dielectric_constant": 2.28, "static_dielectric_constant": 4.42, "mean_born_charges_e": {"O": -1.62, "P": 3.44, "Si": 3.33}}, "run_times": ["r²SCAN+rVV10 relaxation, perturbation theory with a field and Allen–Feldman sums in our DFT code (101 atoms): 408 s on 16 vCPUs (AMD EPYC)."]}